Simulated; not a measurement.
{"formula": "Ba8CoTi3Si8O32", "space_group": "P4", "property": "refractive index and optical absorption", "method": {"name": "r²SCAN+U by independent particles, moved to HSE06's gap, without excitons, local fields, phonons or spin–orbit coupling", "program": "dft", "known_error": "We have no test on magnets, and in our tests on 54 other crystals with direct gaps over 1.2 eV, it missed the refractive index measured below the gap by 3% on average."}, "notes": ["In a magnet one shift for all transitions is crude, and those within an ion's own shell, which colour many such crystals, are missing.", "The onsets share the error of HSE06's gap. In our tests on 44 magnetic insulators of 3d metals, HSE06 missed the measured gap, mostly an edge of absorption, by 0.7 eV on average, and was usually too wide.", "The remaining notes are on the crystal's structure and ground state.", "In our tests on oxides, the gap in r²SCAN with a U missed measured ones by 0.5 eV on average, and was about as often too wide as too narrow.", "r²SCAN+U can choose the wrong magnetic order, or give one to a crystal that really has none."], "caution": "The crystal's structure or ground state is in some doubt; see the notes after the results.", "structure": {"cell": {"a": 12.072, "c": 5.23}, "sites": [["Ba", "4d", 0.0771, 0.2507, 0], ["Ba", "4d", 0.2496, 0.5774, 0.0014], ["Co", "1a", 0, 0, 0.5539], ["Ti", "1b", 0.5, 0.5, 0.5434], ["Ti", "2c", 0, 0.5, 0.5394], ["Si", "4d", 0.1208, 0.7527, 0.52], ["Si", "4d", 0.2503, 0.378, 0.5189], ["O", "1a", 0, 0, 0.2268], ["O", "1b", 0.5, 0.5, 0.2201], ["O", "2c", 0, 0.5, 0.2157], ["O", "4d", 0.0647, 0.8591, 0.6595], ["O", "4d", 0.0644, 0.6433, 0.6469], ["O", "4d", 0.1223, 0.7542, 0.2156], ["O", "4d", 0.1426, 0.4359, 0.6491], ["O", "4d", 0.2509, 0.3769, 0.2145], ["O", "4d", 0.2497, 0.7508, 0.6336], ["O", "4d", 0.3581, 0.4339, 0.6527]], "relaxed_in": "r²SCAN+U (U = 2.3 eV on Co and 1.4 eV on Ti)", "starting_structure": "a calculated one from the Materials Project"}, "values": {"refractive_index_at_long_wavelengths": 1.77, "electronic_permittivity": 3.15, "refractive_index_at_589_nm": 1.81, "refractive_index_at_589_nm_by_polarisation": {"across c": 1.79, "along c": 1.85}, "birefringence_at_long_wavelengths": 0.06, "birefringence_at_589_nm": 0.063, "abbe_number": 28, "onset_of_direct_absorption_at_1_per_μm_eV": 3.35, "onset_above_band_gap_eV": 0.16, "onset_of_direct_absorption_at_10_per_μm_eV": 4.07, "direct_absorption_at_589_nm_per_μm": 0, "efficiency_of_an_ideal_solar_cell_0.5_μm_thick_by_direct_absorption_percent": 2.0}, "ground_state": {"method": "r²SCAN+U", "program": "dft", "energy_above_hull_meV_per_atom": 20, "magnetic_order": "ferromagnetic", "kind_of_order_is_decided_in_this_method": false}, "notes_on_the_results": {"notes": ["Every transition is moved up by 1.25 eV, which makes the least direct gap 3.22 eV, as in HSE06. The band gap in HSE06 is 3.19 eV, and without phonons nothing is absorbed between the two. The calculated cell is nearly 2 copies of a smaller one, whose bands it folds together, so the least direct gap here may be an indirect gap of that smaller cell.", "The transition across r²SCAN+U's least direct gap, at X in this cell's folded zone, is forbidden or nearly so: its Kane energy 2|p|²/m is under 0.01 eV. No transition at that point up to 3.0 eV higher has a mean Kane energy of 1 eV.", "Some polarisation reaches 1 per μm at 3.34 eV, and at 3.62 eV all of them do, a spread of 0.28 eV. By axis, it is first reached at 3.34 eV across c and 3.62 eV along c.", "Up to 10 eV, the mean ε₂, smoothed by 0.1 eV, has 5 peaks, of which the lowest in energy and the most prominent are 0.82 at 4.1 eV, 0.81 at 6.3 eV, 3.1 at 7.5 eV and 3.2 at 8.6 eV.", "Sunlight (AM1.5G) offers 1.1 mA/cm² above the band gap of 3.19 eV, of which a film 500 nm thick on a mirror, with no reflection at its front, absorbs 0.8. With only the radiative loss of a perfect absorber with that gap, a film's efficiency would be 2.0%.", "The remaining notes are on the crystal's structure and ground state.", "The magnetic order is undecided, since the lowest states are too close to rank with confidence."]}, "run_times": {"this_property": ["HSE06 single point with band energies (52 atoms, 8 k-points, bands at 4 k-points, spin-polarised): 2.1 min on 32 vCPUs (AMD EPYC).", "r²SCAN+U single point with independent-particle optics (52 atoms, 64 k-points, 401 bands, k·p interpolation between the k-points, spin-polarised): 4.0 min on 16 vCPUs (AMD EPYC).", "r²SCAN+U single point with independent-particle optics (52 atoms, 64 k-points, 1 k-point for the optics, 134 empty bands, spin-polarised): 3.9 min on 16 vCPUs (AMD EPYC).", "Together these used 3.3 vCPU-hours."]}}